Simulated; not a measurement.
{"formula": "Al5As3Se3", "space_group": "Pmm2", "property": "phonon spectrum", "method": {"name": "harmonic phonons by finite displacements in r²SCAN", "program": "The DFT code for the forces and phonopy 4.13 for the dynamical matrices, with our own scripts for the force constants, their interpolation and the sums", "known_error": "In our tests of r²SCAN on insulators without moments, the highest optical frequency at Γ, without any longitudinal shift, was typically 1.3% from the measured one (91 crystals) and the entropy at 298 K 1.2% (62), with nine in ten within about 6 and 4%, but one soft polar mode was 30% too low. Those tests had phonopy's usual interpolation, and not this one, which hasn't been tested against measurement. It's least sure for the softest sound waves, which it can make too stiff or too soft, and so for the displacements, above all in layers, chains or molecules."}, "notes": ["The force constants are from frozen waves at 8 distinct wavevectors, on a superlattice that is at least 7 Å across.", "The LO–TO splitting is from Born charges and ε∞ found by perturbation theory with r²SCAN.", "The optical frequencies at Γ are without the shift of the longitudinal modes.", "On a superlattice under 10 Å across the displacements may be off by 5% or more, since it has few of the long waves on which they rest.", "The sums over the modes are given whether or not the crystal survives to each temperature, and leave out anharmonicity and thermal expansion.", "An instability between the calculated wavevectors could be missed, as could a weak one to a uniform strain.", "The Debye temperature is that of a Debye spectrum with the same mean frequency, and can lie far from the usual one, which rests on the sound waves.", "Wavevectors q are in the reciprocal axes of the conventional cell.", "The remaining notes are on the crystal's structure and ground state.", "The gap in r²SCAN is typically 20 to 30% too narrow, by our tests."], "values": {"has_imaginary_modes": false, "highest_frequency_cm-1": 433, "optical_frequencies_at_gamma_cm-1": [53, 55, 71, 85, 99, 105, 106, 107, 107, 141, 147, 150, 174, 206, 214, 276, 279, 328, 336, 337, 340, 352, 354, 355, 360, 371, 373, 385, 411, 425], "highest_longitudinal_frequency_at_gamma_cm-1": 430, "frequencies_at_zone_boundary_cm-1": {"q = (0, 1/2, 0)": [23, 34, 37, 54, 59, 62, 85, 87, 103, 108, 108, 124, 136, 136, 145, 185, 202, 213, 276, 279, 332, 332, 340, 340, 352, 354, 360, 367, 371, 380, 399, 421, 429], "q = (0, 0, 1/2)": [48, 64, 70, 73, 75, 75, 83, 85, 89, 90, 94, 95, 115, 156, 173, 187, 203, 204, 276, 281, 334, 342, 347, 347, 350, 352, 355, 369, 374, 388, 393, 407, 433], "q = (0, 1/2, 1/2)": [48, 68, 68, 73, 75, 84, 84, 85, 87, 88, 93, 103, 120, 158, 164, 170, 206, 212, 276, 281, 338, 338, 347, 349, 350, 352, 355, 367, 380, 385, 388, 409, 429], "q = (1/2, 0, 1/2)": [70, 70, 73, 77, 96, 105, 111, 113, 113, 134, 138, 139, 139, 189, 193, 204, 208, 210, 310, 311, 314, 330, 341, 344, 347, 350, 354, 356, 357, 366, 371, 376, 400], "q = (1/2, 1/2, 1/2)": [79, 84, 84, 84, 85, 102, 108, 111, 117, 128, 136, 136, 137, 192, 193, 205, 206, 208, 310, 312, 322, 325, 342, 343, 347, 349, 352, 358, 360, 362, 363, 380, 398], "q = (1/2, 0, 0)": [81, 85, 87, 94, 101, 102, 111, 113, 115, 123, 123, 128, 135, 178, 187, 189, 206, 210, 302, 304, 316, 323, 337, 339, 342, 344, 359, 366, 370, 370, 391, 397, 404], "q = (1/2, 1/2, 0)": [82, 97, 98, 99, 99, 104, 105, 108, 113, 121, 125, 127, 133, 176, 183, 185, 210, 211, 301, 305, 318, 324, 337, 340, 343, 343, 357, 357, 368, 383, 385, 393, 409]}, "dispersion_cm-1": {"(ζ, 0, 0)": {"ζ = 0": [0, 0, 0, 55, 55, 71, 85, 99, 105, 106, 107, 107, 141, 147, 150, 174, 206, 214, 279, 294, 328, 336, 337, 340, 352, 354, 355, 371, 373, 385, 397, 411, 425], "ζ = 1/4*": [48, 64, 73, 75, 90, 92, 93, 102, 108, 127, 130, 135, 140, 144, 166, 185, 204, 205, 295, 299, 325, 332, 337, 344, 348, 350, 358, 365, 369, 374, 390, 400, 413], "ζ = 1/2": [81, 85, 87, 94, 101, 102, 111, 113, 115, 123, 123, 128, 135, 178, 187, 189, 206, 210, 302, 304, 316, 323, 337, 339, 342, 344, 359, 366, 370, 370, 391, 397, 404]}, "(0, ζ, 0)": {"ζ = 0": [0, 0, 0, 53, 55, 71, 85, 99, 105, 107, 107, 107, 141, 147, 150, 174, 206, 214, 276, 279, 328, 336, 337, 339, 352, 355, 360, 363, 371, 385, 397, 425, 428], "ζ = 1/4*": [14, 21, 36, 45, 61, 64, 86, 94, 104, 105, 107, 117, 138, 143, 146, 179, 205, 213, 276, 279, 329, 334, 339, 340, 352, 354, 360, 364, 372, 382, 398, 423, 429], "ζ = 1/2": [23, 34, 37, 54, 59, 62, 85, 87, 103, 108, 108, 124, 136, 136, 145, 185, 202, 213, 276, 279, 332, 332, 340, 340, 352, 354, 360, 367, 371, 380, 399, 421, 429]}, "(0, 0, ζ)": {"ζ = 0": [0, 0, 0, 53, 55, 71, 85, 100, 105, 106, 107, 108, 141, 147, 150, 174, 206, 214, 276, 279, 328, 337, 339, 340, 352, 354, 360, 369, 373, 385, 393, 411, 430], "ζ = 1/4*": [39, 42, 56, 61, 64, 69, 77, 80, 98, 99, 104, 117, 121, 144, 172, 189, 202, 205, 276, 280, 331, 342, 343, 346, 353, 353, 357, 369, 371, 383, 394, 408, 431], "ζ = 1/2": [48, 64, 70, 73, 75, 75, 83, 85, 89, 90, 94, 95, 115, 156, 173, 187, 203, 204, 276, 281, 334, 342, 347, 347, 350, 352, 355, 369, 374, 388, 393, 407, 433]}}, "density_of_states": {"bin_width_cm-1": 25, "percent_of_modes": [0, 2, 7, 13, 11, 8, 3, 6, 6, 0, 0, 4, 4, 14, 14, 6, 4, 1]}, "mean_frequency_cm-1": 227, "mean_frequency_by_element_cm-1": {"Al": 306, "As": 179, "Se": 142}, "debye_temperature_of_the_mean_frequency_K": 435, "widest_gap_cm-1": 62, "branch_groups": [{"branches": 18, "range_cm-1": [0, 214], "kinetic_energy_percent": {"Se": 44, "As": 40, "Al": 16}}, {"branches": 15, "range_cm-1": [276, 433], "kinetic_energy_percent": {"Al": 81, "As": 12}}], "zero_point_energy_meV_per_atom": 42.1, "vibrational_free_energy_meV_per_atom": {"50 K": 42, "100 K": 38, "200 K": 23, "298 K": -3, "600 K": -121, "1000 K": -336}, "vibrational_entropy_J_per_K_mol_atoms": {"50 K": 3.1, "100 K": 9.4, "200 K": 20.5, "298 K": 28.9, "600 K": 45.2, "1000 K": 57.7}, "isochoric_heat_capacity_J_per_K_mol_atoms": {"50 K": 6.0, "100 K": 12.4, "200 K": 19.5, "298 K": 22.1, "600 K": 24.2, "1000 K": 24.7}, "isochoric_specific_heat_at_298_K_J_per_g_K": 0.408, "mean_on_site_force_constant_N_per_m": {"Al": 166, "As": 182, "Se": 129}, "rms_displacement_along_one_axis_at_298_K_Å": {"Al": 0.097, "As": 0.089, "Se": 0.104}, "rms_displacement_along_one_axis_at_0_K_Å": {"Al": 0.052, "As": 0.041, "Se": 0.045}, "rms_displacement_by_axis_at_298_K_Å": {"Al": {"a": 0.097, "b": 0.095, "c": 0.099}, "As": {"a": 0.089, "b": 0.089, "c": 0.09}, "Se": {"a": 0.114, "b": 0.097, "c": 0.101}}}, "structure": {"cell": {"a": 3.951, "b": 11.841, "c": 5.663}, "sites": [["Al", "1a", 0, 0, 0], ["Al", "2g", 0, 0.3418, 0.01], ["Al", "2h", 0.5, 0.1692, 0.5038], ["As", "1c", 0.5, 0, 0.255], ["As", "2g", 0, 0.1722, 0.7573], ["Se", "1b", 0, 0.5, 0.768], ["Se", "2h", 0.5, 0.3404, 0.2706]], "relaxed_in": "r²SCAN", "starting_structure": "a calculated one, made by putting other elements into a structure from the Materials Project or the Crystallography Open Database and relaxing it with the learned potential PET-OMat"}, "ground_state": {"method": "r²SCAN", "program": "dft", "energy_above_hull_meV_per_atom": 6, "magnetic_order": "none"}, "notes_on_the_results": {"notes": ["For the interpolation, each force constant, apart from the dipoles' part, which is summed by Ewald's method, is shared among its pair's periodic images, with weights that fall as the seventh power of their distance, and the shares are then adjusted to meet Born and Huang's conditions of rotational invariance and zero stress. That leaves the modes at the superlattice's own wavevectors as they were calculated.", "The zone's boundary is listed only where a wave doubles the cell. The softest mode there has 50% of its kinetic energy on As, 25% on Al and 24% on Se, and moves the atoms mostly along a.", "The dispersion's lines are in the reciprocal axes of the conventional cell, and run from Γ up to the wave that doubles the primitive cell. A point with * is interpolated, which is least sure for the lowest branches, and can make a real mode imaginary, or an imaginary one real. At ζ = 0 the longitudinal modes have their shift for that direction. On a superlattice under 10 Å across, a low mode with * can be off by half or more, as one was in our test of HfVGe."]}, "run_times": {"this_property": ["r²SCAN single point, 23 runs (11 atoms, 96 k-points): 32 to 47 s each on 4 vCPUs (AMD EPYC), summing to 16 min.", "r²SCAN single point, 69 runs (22 atoms, 48 k-points): 15 to 28 s each on 16 vCPUs (AMD EPYC), summing to 25 min.", "r²SCAN DFPT permittivity and Born charges with their ground state (11 atoms, 60 k-points, further k-points of its own for the field's response): 40 s on 16 vCPUs (AMD EPYC).", "phonopy, phonon spectrum and thermal properties from given force constants (11 atoms): 3 s on 4 vCPUs (AMD EPYC).", "phonopy, phonon spectrum and thermal properties from given force constants (11 atoms): 9 s on 1 vCPU (Intel Xeon).", "phonopy, phonon density of states from given force constants (11 atoms): 2 s on 1 vCPU (Intel Xeon).", "phonopy, phonon dispersion from given force constants (11 atoms): 1 s on 1 vCPU (Intel Xeon).", "Together these used 7.9 vCPU-hours."]}}